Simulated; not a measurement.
{"formula": "HgV2O2F8", "space_group": "P-1", "property": "refractive index and optical absorption", "method": {"name": "r²SCAN+rVV10 by independent particles, moved to HSE06's gap, without excitons, local fields, phonons or spin–orbit coupling", "program": "dft", "known_error": "In our tests on 54 crystals with direct gaps over 1.2 eV, it missed the refractive index measured below the gap by 3% on average, while Abbe numbers were about a quarter too high, and absorption near the edge was often only half the measured."}, "notes": ["Local fields would lower the index and the absorption most for light polarised perpendicular to its layers. In our tests on four layered semiconductors, that index less the one within the layers was 0.2 to 0.6 too high, so a large birefringence may be half the real one, and a small one many times too small or of the wrong sign. If p, d or f levels of Hg form a band edge, spin–orbit coupling mixes them, which can brighten a weak or forbidden transition, though not one that parity forbids, and can shrink the spread between polarisations.", "The onsets share the error of HSE06's gap. In our tests on 35 oxides of early transition metals to which it gave over 4 eV, HSE06's gap was always wider than the measured one, mostly an edge of absorption, by 1.0 eV on average.", "Coordinates of k are in the reciprocal axes of the conventional cell.", "The remaining notes are on the crystal's structure and ground state.", "In our tests on thirteen oxides of pentavalent V, the gap in r²SCAN was from 13% narrower than the measured one to 30% wider, and more often wider."], "caution": "Some of these results are doubtful; see the notes after them.", "values": {"refractive_index_at_long_wavelengths": 1.79, "electronic_permittivity": 3.2, "refractive_index_at_589_nm": 1.82, "refractive_index_at_589_nm_by_polarisation": {"at 40° from b": 1.74, "at 48° from a": 1.77, "at 18° from c": 1.95}, "birefringence_at_long_wavelengths": 0.191, "birefringence_at_589_nm": 0.202, "abbe_number": 33, "onset_of_direct_absorption_at_1_per_μm_eV": 5.09, "onset_above_band_gap_eV": 0.21, "onset_of_direct_absorption_at_10_per_μm_eV": 5.32, "direct_absorption_at_589_nm_per_μm": 0, "efficiency_of_an_ideal_solar_cell_0.5_μm_thick_by_direct_absorption_percent": 0.0}, "structure": {"cell": {"a": 4.799, "b": 5.262, "c": 7.022, "alpha": 73.91, "beta": 73.34, "gamma": 87.93}, "sites": [["Hg", "1a", 0, 0, 0], ["V", "2i", 0.3522, 0.3468, 0.2581], ["O", "2i", 0.3918, 0.2758, 0.478], ["F", "2i", 0.0298, 0.1574, 0.2873], ["F", "2i", 0.1484, 0.6407, 0.2493], ["F", "2i", 0.3199, 0.4443, 0.9093], ["F", "2i", 0.4493, 0.9237, 0.8419]], "relaxed_in": "r²SCAN+rVV10", "starting_structure": "a guess, made by putting other elements into another crystal's structure, and relaxing or resizing it with learned potentials"}, "ground_state": {"method": "r²SCAN+rVV10", "program": "dft", "energy_above_hull_meV_per_atom": 0, "magnetic_order": "none"}, "notes_on_the_results": {"notes": ["Every transition is moved up by 1.55 eV, which makes the least direct gap 4.88 eV, as in HSE06. That is also its band gap.", "The transition across r²SCAN+rVV10's least direct gap, at the zone-boundary point k = (0.5, −0.5, 0), is forbidden or nearly so: its Kane energy 2|p|²/m is under 0.01 eV. The first transition at that point whose mean Kane energy is 1 eV or more lies 2.14 eV higher.", "Some polarisation reaches 1 per μm at 5.03 eV, and at 5.18 eV all of them do, a spread of 0.15 eV. The first polarisation lies at 25° from b and the last at 15° from c, 73° apart.", "Up to 12 eV, the mean ε₂, smoothed by 0.1 eV, has peaks of 0.71 at 5.3 eV, 5.2 at 6.9 eV and 4.9 at 9.6 eV.", "Spin–orbit coupling, which is left out, narrows the least direct gap by 0.10 eV, and may move the onsets by as much.", "The remaining notes are on the crystal's structure and ground state.", "The crystal's relaxation moved far from the starting structure."]}, "run_times": {"this_property": ["HSE06 single point with band energies (13 atoms, 36 k-points, bands at 7 k-points): 14 s on 16 vCPUs (AMD EPYC).", "r²SCAN+rVV10 single point with independent-particle optics (13 atoms, 120 k-points, 60-point k-mesh for the optics, 104 bands, k·p interpolation between the k-points): 20 s on 16 vCPUs (AMD EPYC).", "r²SCAN+rVV10 single point with independent-particle optics (13 atoms, 120 k-points, 1 k-point for the optics, 31 empty bands): 14 s on 16 vCPUs (AMD EPYC).", "Together these used 13 vCPU-minutes."]}}